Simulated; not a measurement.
{"formula": "Al2SbAs", "space_group": "I-42d", "property": "point defect", "of": {"defect": "O on Sb's site"}, "method": {"name": "DD-RSH-CAM supercell at one k-point, with the atoms held where r²SCAN+rVV10 left them after a search in PBEsol, and corrected for its size", "program": "Our DFT code for the hybrid's energies, with VASP 6.6.1 for the search and the defect's orbitals, our DFT code for the band gap and the permittivities, and pydefect 0.10.1 for the correction", "known_error": "Seventeen donors' levels were 0.19 eV from measured ones on average, but the six deeper than 0.1 eV were 0.4 off and the worst 1.7. Those checks against measurement, and any on this hybrid's levels in the notes, took its energies from VASP, and weren't repeated with our DFT code's, which are used here."}, "notes": ["Charges from +1 to −3 were calculated, in a supercell of 48 atoms whose images lie 11.1 Å apart. There, at one mean-value k-point, away from Γ, VASP relaxed 16 defect structures with PBEsol, and then, with r²SCAN+rVV10, the best at each charge that the defect held. A relaxation stops, often at its first step in the second functional, once it is predicted to gain under 4 meV more in the first or 8 meV in the second, and that gain is counted. One that runs out of steps may have up to 50 meV left. The size correction (after Kumagai and Oba) uses a static permittivity of 11.0 to 11.1 by axis.", "Only the nearest neighbours are listed, so longer bonds may be left out.", "The remaining notes are on the crystal's structure and ground state.", "The gap in r²SCAN+rVV10 is typically 20 to 30% too narrow, by our tests.", "With spin–orbit coupling a gap in r²SCAN+rVV10 is usually too narrow, so it needn't be nearer the real one than the gap without."], "caution": "Some of these results are doubtful; see the notes after them.", "values": {"host_band_gap_eV": 1.91, "stable_charges": [1, -1], "further_charges_may_be_stable": true, "transition_levels": [{"charges": "+1/-1", "above_valence_band_eV": 1.0, "below_conduction_band_eV": 0.91}]}, "structure": {"cell": {"a": 5.914, "c": 11.784}, "sites": [["Al", "8d", 0.2763, 0.25, 0.125], ["Sb", "4a", 0, 0, 0], ["As", "4b", 0, 0, 0.5]], "relaxed_in": "r²SCAN+rVV10", "starting_structure": "a calculated one from the Alexandria database"}, "ground_state": {"method": "r²SCAN+rVV10", "program": "our DFT code", "energy_above_hull_meV_per_atom": 18, "magnetic_order": "none"}, "notes_on_the_results": {"notes": ["VASP then ran DD-RSH-CAM on five of the defect's structures and on the perfect cell, with the atoms held. Those are the states that were stable in r²SCAN or might become so, and the hybrid hasn't tested any other charge. The valence-band top is the perfect cell's highest level, moved by r²SCAN's step from its k-point to the true top, and the gap of 1.9 eV is DD-RSH-CAM's by our DFT code. These values leave out spin–orbit coupling, which narrows the ground state's gap by 0.14 eV. DD-RSH-CAM's share of exact exchange falls from 100% at short range to 11% at long range, which is the inverse of the crystal's electronic permittivity, and is half way between at 0.4 Å. Our DFT code then ran each of VASP's DD-RSH-CAM supercells again, with its own PAW files, starting from VASP's spins, and sought no other spin. The hybrid's energies and forces, the potentials for its size corrections and the perfect cell's levels are all our DFT code's. VASP's runs give only the shapes and heights of the defect's orbitals, which decide whether a state counts, and the atoms' shares of the spin.", "As the Fermi level rises through the gap, the defect's charge goes from +1 to −1. (+1/−1) lies 1.00 eV above the valence-band top and 0.91 eV below the conduction-band bottom. It takes more than one electron at once, but there the charge 0 lies 0.08 eV higher, so near that a negative U isn't shown.", "Counting from the valence-band top, the study from r²SCAN+rVV10's energies, in HSE06's gap of 1.8 eV, has (+1/−1) at 0.92 eV. That puts (+1/−1) 0.91 eV below HSE06's conduction-band bottom.", "At a charge of +1, it has 3 Al at 1.95 Å, where Sb had 4 Al at 2.65 Å (of which 1 Al is now 3.84 Å away), and lies 0.6 Å off the site. At a charge of −1, it has 3 Al at 1.85 to 2.00 Å, where Sb had 4 Al at 2.65 Å (of which 1 Al is now 3.26 Å away), and lies 0.9 Å off the site, and one Al atom has moved 1.1 Å towards the defect's site.", "At a charge of −3, DD-RSH-CAM leaves a force of 0.9 eV/Å, net of any in the perfect cell, on an atom of a localised state that misses being stable by 0.39 eV, so that state might gain up to some tenths of an eV by relaxing."]}, "run_times": {"this_property": ["Our DFT code, r²SCAN DFPT permittivity and Born charges with their ground state (8 atoms, 75 k-points, 7×7×7 k-mesh for the density and further k-points of its own for the field's response): 73 s on 4 vCPUs (AMD EPYC).", "Our DFT code, RPA@r²SCAN dielectric matrix at one q-point with its ground state (8 atoms, 4 k-points, 860 empty bands, 150 eV screening cutoff): 16 s on 16 vCPUs (AMD EPYC).", "Our DFT code, DD-RSH-CAM single point (8 atoms, 75 k-points): 32 s on 16 vCPUs (AMD EPYC).", "Our DFT code, DD-RSH-CAM's screened stand-in single point with band energies (8 atoms, 75 k-points, bands at 2 k-points): 55 s on 16 vCPUs (AMD EPYC).", "Our DFT code, r²SCAN single point, 2 runs (8 atoms): 6 s (75 k-points) and 6 s (200 k-points) on 4 vCPUs.", "Our DFT code, r²SCAN single point with band energies, 3 runs (8 atoms): from 7 s (75 k-points, bands at 49 k-points) to 8 s (5×5×5 k-mesh, bands at 4 k-points) on 4 vCPUs, summing to 22 s.", "Our DFT code, HSE06 single point with band energies (8 atoms, 75 k-points, bands at 2 k-points): 37 s on 16 vCPUs (AMD EPYC).", "Our DFT code, r²SCAN DFPT Γ-point phonons, permittivity and Born charges with their ground state (8 atoms, 75 k-points, 7×7×7 k-mesh for the density and further k-points of its own for the field's response): 34 s on 16 vCPUs (AMD EPYC).", "pydefect, finite-size charge corrections, 25 runs: 2 to 4 s each on 4 vCPUs (AMD EPYC), summing to 61 s.", "Our DFT code, DD-RSH-CAM single point of a supercell, 6 runs (48 atoms, 1 k-point): from 3.6 min to 15 min (spin-polarised) on 4 vCPUs (Intel Xeon), summing to 54 min.", "Its runs, timed or not, include those on the perfect crystal, and the semilocal search for the defect's structures."]}}